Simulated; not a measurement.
{"formula": "LiMnAs2O7", "space_group": "P1", "property": "relaxed structure and formation energy", "method": {"name": "r²SCAN+U (U = 1.7 eV on Mn)", "program": "dft", "known_error": "On oxides and halides with a U in our tests, it missed measured formation enthalpies by 0.03 eV per atom and volumes by 1% on average. Its competing phases and elements may have used any of our builds. Put on one zero, their energies agreed within 0.13 meV per atom in nine of ten, but about one magnetic run in fifty ended in another state."}, "notes": ["A learned potential took the relaxation's first steps, and DFT finished it. No distortion of lower symmetry was looked for, except any that an order of spins or orbitals brings, so the crystal may be unstable against one.", "The hull is built from a list of measured and predicted phases of these elements, in the same method. Most of those were relaxed by a learned potential and then loosely by DFT, which in a few left the potential's cell as it was.", "The energies of the metals with a U, and of O₂, F₂ and Cl₂, each have a shift that is fitted to measured formation enthalpies.", "A label such as As1 counts that element's sites, in the structure's order.", "The formation energy is relative to bcc Li, Mn's fitted energy, black As (not its usual form) and O₂'s fitted energy.", "Our list of phases has no other structure of this formula, so none was compared.", "Its gap is called direct or indirect in the zone of the magnetic cell, which is twice as large as the crystal's primitive cell and folds its bands.", "In our tests on oxides, the gap in r²SCAN with a U missed measured ones by 0.5 eV on average, and was about as often too wide as too narrow.", "r²SCAN+U can choose the wrong magnetic order, or give one to a crystal that really has none."], "caution": "Some of these results are doubtful; see the notes after them.", "values": {"formation_energy_eV_per_atom": -1.729, "energy_above_hull_meV_per_atom": 14, "band_gap_eV": 1.3, "gap_is_direct": false, "least_direct_gap_eV": 1.47, "density_g_per_cm3": 4.21, "volume_Å3_per_atom": 11.61, "magnetic_order": "antiferromagnetic", "kind_of_order_is_decided_in_this_method": true, "net_moment_μB_per_formula_unit": 0.0, "dimensions_of_bonding": 3, "is_polar": true, "nearest_neighbours_Å": {"As–O": 1.65, "Mn–O": 1.9, "Li–O": 2.02}, "neighbours": {"Li": "6 O (5 at 2.02 to 2.27 and 1 at 2.65 Å)", "Mn": "6 O at 1.90 to 2.18 Å [MnO₆ octahedron, uneven bonds, angles 79 to 107°]", "As1 and As2": "4 O at 1.65 to 1.76 Å [AsO₄ tetrahedron, angles 94 to 119°]", "O1, O3 and O6": "1 As at 1.66 to 1.68 Å, 1 Mn at 2.01 to 2.18 Å and 1 Li at 2.02 to 2.15 Å", "O2": "1 As at 1.65 Å and 1 Mn at 1.90 Å (As–O–Mn 150°)", "O4": "2 As at 1.73 and 1.76 Å (135° apart) and 1 Li at 2.65 Å", "O5 and O7": "1 As at 1.69 to 1.71 Å, 1 Mn at 1.91 to 1.94 Å (As–O–Mn 120 to 126°) and 1 Li at 2.17 to 2.27 Å"}, "shortest_distances_of_other_pairs_Å": {"Li–Mn": 3.18}, "lowest_mixture_of_other_formulas": [{"formula": "MnAsO4", "space_group": "P2_1/c", "share_of_atoms": 0.545, "formation_energy_eV_per_atom": -1.692, "structure_is_from": "the Materials Project"}, {"formula": "LiAsO3", "space_group": "R-3", "share_of_atoms": 0.455, "formation_energy_eV_per_atom": -1.805, "structure_is_from": "the Materials Project"}], "energy_above_that_mixture_meV_per_atom": 14}, "structure": {"cell": {"a": 4.731, "b": 5.205, "c": 5.475, "alpha": 103.83, "beta": 95.24, "gamma": 99.9}, "sites": [["Li", "1a", 0, 0, 0], ["Mn", "1a", 0.0242, 0.3341, 0.5841], ["As", "1a", 0.4382, 0.8825, 0.4538], ["As", "1a", 0.625, 0.436, 0.0152], ["O", "1a", 0.2094, 0.0641, 0.3595], ["O", "1a", 0.3069, 0.6413, 0.5863], ["O", "1a", 0.3055, 0.2428, 0.8767], ["O", "1a", 0.548, 0.7498, 0.1644], ["O", "1a", 0.7524, 0.0463, 0.6428], ["O", "1a", 0.8036, 0.307, 0.2157], ["O", "1a", 0.8525, 0.5695, 0.832]], "relaxed_in": "r²SCAN+U (U = 1.7 eV on Mn)", "before_relaxation": {"source": "a calculated one from the Alexandria database", "space_group": "P1", "cell": {"a": 4.81, "b": 5.301, "c": 5.562, "alpha": 104.62, "beta": 95.21, "gamma": 99.35}, "sites": [["Li", "1a", 0, 0, 0], ["Mn", "1a", 0.0253, 0.3388, 0.5891], ["As", "1a", 0.437, 0.8897, 0.464], ["As", "1a", 0.625, 0.4375, 0.0202], ["O", "1a", 0.2116, 0.0738, 0.3629], ["O", "1a", 0.3012, 0.6551, 0.5996], ["O", "1a", 0.3049, 0.2461, 0.8778], ["O", "1a", 0.5454, 0.7533, 0.1711], ["O", "1a", 0.7548, 0.0514, 0.6511], ["O", "1a", 0.8045, 0.3079, 0.2195], ["O", "1a", 0.8503, 0.5746, 0.8376]]}}, "notes_on_the_results": {"notes": ["Through its 6 O, Li shares edges with 2 Mn and 1 As, and corners with 1 Mn and 5 As. Through its 6 O, Mn shares edges with 2 Li, and corners with 1 Li and 6 As. Through its 4 O, As1 shares corners with 3 Li, 3 Mn and 1 As (As–O–As 135°). Through its 4 O, As2 shares an edge with 1 Li, and corners with 2 Li, 3 Mn and 1 As (As–O–As 135°).", "The relaxed crystal is itself among the listed phases, one from Alexandria.", "Occupations of the d shells' natural orbitals, out of 1 for each spin, with U = 1.7 eV on Mn: Mn, majority 0.99 × 3, 0.98, 0.42 and minority 0.23, 0.14, 0.08, 0.06 × 2.", "The electrons with a U may settle in several states, and this is the lowest that a search found in this cell."]}, "run_times": {"relaxation_and_ground_state": ["The learned potential PET-OMat, first guess at the structure, which DFT may not use (11 atoms): 11 s on 4 vCPUs (Intel Xeon).", "r²SCAN+U single point, 4 runs (spin-polarised): from 18 s (22 atoms, 24 k-points, light settings) to 34 s (11 atoms, 80 k-points) on 4 vCPUs (Intel Xeon), summing to 1.9 min.", "r²SCAN+U single point, 13 runs (spin-polarised): from 7 s (11 atoms, 144 k-points, light settings) to 55 s (11 atoms, 336 k-points) on 16 vCPUs, summing to 5.2 min.", "r²SCAN+U search for the lowest filling of the orbitals, 2 runs (spin-polarised, light settings): 17 s (11 atoms, 18 k-points) and 26 s (22 atoms, 12 k-points) on 4 vCPUs (Intel Xeon).", "r²SCAN+U relaxation (11 atoms, 144 k-points, spin-polarised, 7 steps): 24 s on 16 vCPUs (AMD EPYC).", "r²SCAN+U single point with band energies, 3 runs (22 atoms, 168 k-points, spin-polarised): from 37 s (bands at 15 k-points) to 2.0 min (bands at 140 k-points) on 16 vCPUs (Intel Xeon), summing to 4.0 min.", "Together these used 2.7 vCPU-hours."]}}